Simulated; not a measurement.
{"material": "amorphous Si₆₈C₂₂O₁₀ at 2.239 g/cm³", "nominal_atomic_percent": {"C": 22.0, "O": 10.0, "Si": 68.0}, "how_its_cells_were_made": "Learned potentials (NEPs) cooled 6 melts of about 100 atoms (starting temperature 3000 to 3600 K) at 6.6 to 32 K/ps, at the stated density. Of several coolings of each, the amorphous one of lowest energy was annealed by the learned potential PET-MAD. The amorphous ones were 6 from the NEP fitted to PBEsol. VASP, in r²SCAN+rVV10 without spin, then relaxed each glass's atoms at 0 K. Springs hindered gas molecules from forming while it was hot, and O from bonding to C or H. The density is an input. So fast a quench leaves far more dangling bonds than a real film has, and the composition may really crystallise or unmix.", "cell": "Number 3 of 6. One cell's values scatter about the glass's.", "atoms_in_the_cell": {"C": 22, "O": 10, "Si": 68}, "structure": {"method": "A learned potential's quench, last relaxed in r²SCAN+rVV10 by our DFT code.", "cubic_cell_side_angstrom": 12.007, "positions_angstrom": {"C": [[5.51, 7.76, 2.96], [2.53, 2.61, 3.78], [3.98, 9.49, 9.64], [2.65, 7.79, 3.07], [10.08, 4.84, 3.88], [1.1, 4.83, 3.26], [6.14, 7.55, 10.84], [4.18, 5.06, 3.64], [0.41, 4.73, 7.96], [6.51, 10.65, 11.04], [6.97, 5.71, 1.11], [3.96, 6.25, 0.74], [5.23, 4.32, 10.75], [11.11, 8.6, 11.86], [9.98, 4.72, 9.11], [4.35, 6.42, 8.51], [4.38, 7.33, 5.84], [9.98, 6.43, 1.05], [1.7, 10.59, 11.49], [11.48, 7.44, 3.67], [4.32, 9.27, 0.65], [7.68, 8.76, 1.17]], "O": [[1.05, 6.49, 0.94], [1.42, 0.35, 4.96], [8.42, 7.03, 3.28], [1.68, 2.39, 6.62], [11.87, 2.65, 4.72], [11.95, 6.02, 10.77], [3.13, 3.85, 8.47], [2.53, 5.29, 10.58], [2.27, 7.85, 11.11], [2.54, 4.67, 5.97]], "Si": [[11.21, 9.54, 6.4], [3.85, 4.67, 1.77], [7.95, 1.9, 11.32], [11.5, 3.82, 3.57], [5.76, 9.58, 3.54], [2.02, 9.71, 3.29], [8.16, 10.18, 10.09], [7.09, 2.45, 7.75], [5.09, 3.23, 0.41], [6.93, 4.39, 6.11], [2.94, 0.11, 11.26], [1.94, 3.4, 2.13], [5.83, 0.08, 7.85], [10.96, 2.4, 1.54], [2.6, 4.39, 4.35], [9.94, 1.4, 10.09], [10.82, 11.94, 1.48], [1.94, 3.86, 7.31], [1.52, 1.68, 0.36], [11.53, 6.88, 0.1], [10.54, 4.1, 7.49], [9.8, 10.87, 3.5], [2.41, 6.39, 11.79], [3.81, 4.92, 9.55], [8.71, 5.26, 0.34], [9.95, 6.42, 2.94], [6.16, 9.05, 11.98], [5.15, 8.0, 9.29], [4.15, 1.62, 3.62], [0.45, 8.96, 8.43], [4.07, 7.8, 1.75], [1.17, 11.3, 1.17], [8.01, 7.63, 10.31], [6.82, 3.56, 9.91], [8.51, 5.26, 9.95], [3.05, 9.3, 11.24], [4.18, 10.65, 1.92], [11.93, 9.82, 10.74], [4.23, 6.9, 4.07], [9.32, 8.11, 0.23], [6.89, 11.96, 0.41], [5.18, 9.12, 5.84], [6.79, 3.95, 1.94], [3.09, 7.26, 7.26], [2.8, 9.48, 8.12], [8.78, 3.06, 1.14], [5.63, 3.82, 4.05], [5.64, 6.36, 6.98], [11.0, 7.18, 5.63], [9.55, 1.74, 7.68], [4.98, 11.11, 9.95], [3.96, 10.95, 6.67], [9.5, 5.13, 5.59], [7.74, 10.32, 2.25], [11.66, 9.32, 4.0], [7.17, 7.25, 2.22], [7.78, 10.61, 7.72], [2.89, 11.59, 4.7], [4.74, 0.92, 1.23], [9.61, 11.4, 6.27], [10.14, 11.32, 11.08], [0.69, 6.64, 7.39], [5.63, 5.98, 11.79], [1.31, 1.98, 5.05], [6.69, 8.52, 7.51], [1.06, 6.66, 2.87], [11.67, 2.68, 11.19], [11.66, 4.74, 9.76]]}}, "density": {"method": "It's an input.", "g_per_cm3": 2.24}, "pressure": {"method": "The static pressure at that density, in r²SCAN+rVV10 by our DFT code.", "known_error": "It was within 1.5 GPa of VASP's in 19 films. It depends on the quench, and isn't a prediction of a deposited film's stress.", "gpa": -7.3}, "thermal_conductivity": {"method": "Calculated by the harmonic theory of Allen and Feldman, in r²SCAN+rVV10 without spin, by our plane-wave PAW DFT code. That relaxed the cell's atoms again at its volume, to 0.003 eV/Å, and found its force constants by perturbation theory, at 500 eV and the k-point (¼, ¼, ¼). They were interpolated to 4×4×4 wavevectors. The long-ranged forces of the Born charges are left out in this cell, where the filled and empty levels at that k-point, which may be a defect's, lie within 0.5 eV, and the levels there are smeared by 0.05 eV. A mode's diffusivity sums its couplings to the others by the heat flux, and we gave that sum's delta function a Gaussian's standard deviation of 1.2 meV, which is four spacings of the lower half of the modes. The modes have Bose–Einstein statistics, and the structure is frozen at every temperature. Anharmonicity, the long free paths of sound waves, any electrons' heat and a film's interfaces are left out.", "known_error": "It failed its check, and can read far too low. For 17 films of silicon nitride, silicon and carbon at room temperature, it gave a median 0.7 of the measured value, and 0.4 to 1.0 for eight in ten. It told them apart no better than one constant does. Hydrogenated silicon came out at a third of the measured value, and a bulk diamond-like carbon at under a tenth. Three carbon films read 0.8 to 1.5 at room temperature, and 0.4 to 0.9 at 100 K.", "cautions": ["Some of these results are doubtful; see the notes after them."], "at_300_k_w_per_m_k": 0.7, "along_x_y_and_z_at_300_k_w_per_m_k": [0.731, 0.631, 0.74], "by_temperature_w_per_m_k": {"100 K": 0.376, "150 K": 0.523, "200 K": 0.611, "250 K": 0.665, "300 K": 0.7, "400 K": 0.741, "500 K": 0.762, "600 K": 0.774}, "notes_on_the_results": {"cautions": ["In this cell, halving or doubling the Gaussian changes the value at 100 K by 15%."]}}, "notes_on_the_results": {"remarks": ["The cells that count have small voids, as 2% of their volume lies over 2.5 Å from any atom."]}, "run_times": ["r²SCAN+rVV10 relaxation, perturbation theory and Allen–Feldman sums in our DFT code (100 atoms): 706 s on 16 vCPUs (AMD EPYC)."]}